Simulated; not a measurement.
{"formula": "SrMnF4", "space_group": "Cmcm", "property": "altermagnetism and spin splitting", "method": {"name": "r²SCAN+U (U = 1.7 eV on Mn)", "program": "dft", "known_error": "Its classing of a given order agreed with a second analysis for all 137 antiferromagnets in our tests, so it is as sure as the calculated order and structure."}, "notes": ["The remaining notes are on the crystal's structure and ground state.", "In our tests on five chlorides and bromides, the gap in r²SCAN with a U was up to 1.5 eV too narrow. We have tested no fluoride, whose gap may be several eV too narrow.", "r²SCAN+U can choose the wrong magnetic order, or give one to a crystal that really has none."], "caution": "The crystal's structure or ground state is in some doubt; see the notes after the results.", "structure": {"cell": {"a": 4.155, "b": 15.953, "c": 5.654}, "sites": [["Sr", "4c", 0, 0.3171, 0.25], ["Mn", "4c", 0, 0.0907, 0.25], ["F", "4a", 0, 0, 0], ["F", "4c", 0, 0.6187, 0.25], ["F", "8f", 0, 0.1904, 0.5096]], "relaxed_in": "r²SCAN+U (U = 1.7 eV on Mn)", "starting_structure": "a calculated one from the Alexandria database"}, "values": {"is_altermagnet": false, "largest_spin_moment_within_a_sphere_μB": 4.15}, "ground_state": {"method": "r²SCAN+U", "program": "dft", "energy_above_hull_meV_per_atom": 87, "magnetic_order": "antiferromagnetic"}, "notes_on_the_results": {"notes": ["In the calculated order, spins are opposed in all of the Mn–Mn pairs at 4.04 Å and in all at 4.16 Å. The real crystal's pattern can be another.", "It isn't an altermagnet, since a translation takes one spin's atoms to the other's, which makes the two spins' bands the same at every k-point. None of the orders that were searched is one.", "The remaining notes are on the crystal's structure and ground state.", "Another structure of this formula, one from Alexandria in space group I4_1/a, lies 57 meV per atom below the crystal."]}}